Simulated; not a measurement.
{"material": "FeB₄ on Ga₂AsP(001)", "family": "metallic compounds on III–V and II–VI semiconductors", "design": {"semiconductor": "Ga2AsP", "face": "(001)", "contact": "FeB4"}, "name": "FeB₄ on Ga₂AsP(001)", "semiconductor": "Ga2AsP", "semiconductor_face": "(001)", "contact": "FeB4", "contact_structure": "relaxed from COD 1512396", "contact_space_group": "Pnnm", "spin": "none, so any magnetic order is left out", "terminating_element": null, "segregated_element": null, "method": "Periodic cells of alternating semiconductor and contact, each with two interfaces and its own orientation of the contact, which takes the strain. The learned potential PET-MAD chose each cell's endings and arrangement. Our DFT code then relaxed all but the semiconductor's middle in r²SCAN (PAW, 480 eV). A barrier joins r²SCAN's Fermi level to the bulk's HSE06 band edges through the electrostatic potential in that middle, with spin–orbit coupling in the valence edge. It and the interface energy are means of the cell's two interfaces. The interface energy is against the bulk semiconductor and the strained contact, whose strain energy is the learned potential's, at the chemical potentials given, which are in the middle of any range that is left free, and against the pure element for any added atoms. That with no reservoir has each cell at the potentials that favour it least, of those that the two crystals allow with the difference between the two mixed elements held as given. A relaxation has settled once its forces are under 0.12 eV/Å and the next step promises under 0.03 eV, or once they are under 0.35 eV/Å and two steps have gained under 0.03 eV.", "check_against_measurements": {"summary": "This method failed its comparison with measurements on such contacts. Against 47 published barriers of cleanly laid contacts on III–V crystals, nearly all pure metals and two on an antimony-covered face, it was 0.30 eV off (root mean square), and 0.19 eV too low on average. The difference between two contacts on one crystal was 0.22 eV off, which is worse than the 0.17 eV of predicting none, though the difference between two semiconductors under one metal did beat that. These compounds, the ordered alloys and interface energies are unchecked. So these values are this method's, and aren't known to be a real contact's.", "properties": {}}, "notes": ["arsenic's chemical potential is against its layers as r²SCAN relaxed them, which lie much further apart than in grey arsenic", "every interface is clean and at 0 K; the search lets the outer 3 to 4 Å of each crystal mix, which for a reactive metal can take up most or all of the contact, as that may be only 11 Å thick", "the search is short and can miss the lowest arrangement, and the barriers have no image lowering or band bending", "the k-mesh is shifted to leave out the zone's centre, so states at a band's very edge aren't sampled; a negative barrier means that the Fermi level lies in the band, and its size is rough", "VASP supplied the band edges' small steps from the k-mesh to the true extrema, and the spin–orbit shift", "the two mixed elements' chemical potentials differ as the energies of formation of GaAs and GaP do, or as nearly as the contact allows", "Ga₂AsP is an ordered crystal, which stands for the alloy with equal parts"], "caution": "Some of these results are doubtful; see the notes after them.", "electron_barrier_eV": 1.06, "hole_barrier_eV": 0.75, "hse06_band_gap_eV": 1.81, "interface_energy_J_per_m2": 1.9, "interface_energy_with_no_reservoir_J_per_m2": 2.16, "values_are": "means over the cells", "cells_without_a_result": 0, "barrier_standard_error_eV": 0.17, "barrier_standard_error_is": "from these cells' scatter", "chemical_potentials_against_the_elements_eV": {"Ga": -0.44, "As": -0.44, "P": -0.59, "Fe": -0.23, "B": -0.06}, "cells": [{"contact_face": "(100)", "contact_strains_percent": [2.2, -4.0], "area_angstrom2": 92.7, "formula": "As30B120Fe40Ga59P27", "electron_barrier_eV": 1.23, "hole_barrier_eV": 0.58, "interface_energy_J_per_m2": 1.64, "rough_electron_barriers_at_the_semiconductors_upper_and_lower_faces_from_the_field_in_its_middle_eV": [1.07, 1.39], "k_mesh": [4, 4, 1], "largest_force_eV_per_angstrom": 0.189, "relaxation_settled": true, "thickest_mixed_layer_angstrom": 0.2, "contact_atoms": 160, "contact_atoms_over_3.6_angstrom_from_the_semiconductors": 91, "structure_from_the_learned_potential": {"lattice_angstrom": [[7.861, 3.931, 0.0], [-7.861, 7.861, 0.0], [-6.596, 2.086, 39.359]], "species": ["B", "B", "B", "B", "B", "B", "Fe", "Fe", "Fe", "Fe", "Fe", "Fe", "B", "B", "B", "B", "B", "B", "B", "B", "B", "B", "B", "B", "B", "B", "B", "B", "B", "B", "B", "B", "B", "B", "B", "B", "Fe", "Fe", "Fe", "Fe", "Fe", "Fe", "Fe", "Fe", "P", "P", "P", "Ga", "Ga", "Ga", "Ga", "Ga", "Ga", "As", "As", "As", "As", "As", "As", "Ga", "Ga", "Ga", "Ga", "Ga", "Ga", "P", "P", "P", "P", "P", "P", "Ga", "Ga", "Ga", "Ga", "Ga", "Ga", "As", "As", "As", "As", "As", "As", "Ga", "Ga", "Ga", "Ga", "Ga", "Ga", "P", "P", "P", "P", "P", "P", "Ga", "Ga", "Ga", "Ga", "Ga", "Ga", "As", "As", "As", "As", "As", "As", "Ga", "Ga", "Ga", "Ga", "Ga", "Ga", "P", "P", "P", "P", "P", "P", "Ga", "Ga", "Ga", "Ga", "Ga", "Ga", "As", "As", "As", "As", "As", "As", "Ga", "Ga", "Ga", "Ga", "Ga", "Ga", "P", "P", "P", "P", "P", "P", "Ga", "Ga", "Ga", "Ga", "Ga", "Ga", "As", "As", "Ga", "As", "As", "As", "As", "Fe", "Fe", "Ga", "Ga", "Ga", "Ga", "Fe", "Fe", "Fe", "Fe", "Fe", "Fe", "B", "B", "B", "B", "B", "B", "B", "B", "B", "B", "B", "B", "B", "B", "B", "B", "B", "B", "B", "B", "B", "B", "B", "B", "Fe", "Fe", "Fe", "Fe", "Fe", "Fe", "B", "B", "B", "B", "B", "B", "B", "B", "B", "B", "B", "B", "B", "B", "B", "B", "B", "B", "B", "B", "B", "B", "B", "B", "Fe", "Fe", "Fe", "Fe", "Fe", "Fe", "B", "B", "B", "B", "B", "B", "B", "B", "B", "B", "B", "B", "B", "B", "B", "B", "B", "B", "B", "B", "B", "B", "B", "B", "Fe", "Fe", "Fe", "Fe", "Fe", "Fe", "B", "B", "B", "B", "B", "B", "B", "B", "B", "B", "B", "B", "B", "B", "B", "B", "B", "B"], "cartesian_positions_angstrom": [[4.431, 5.307, -16.241], [1.83, 3.956, -16.166], [-3.45, 7.277, -16.199], [-0.804, 8.535, -16.14], [-0.772, 2.642, -16.13], [1.828, 9.842, -16.096], [-1.692, 10.239, -15.473], [3.557, 6.98, -15.456], [-1.692, 4.346, -15.451], [-4.357, 8.911, -15.412], [0.822, 5.633, -15.401], [-7.018, 7.58, -15.371], [2.545, 2.767, -14.67], [5.188, 4.019, -14.587], [-0.133, 7.357, -14.612], [2.534, 8.669, -14.603], [-0.066, 1.482, -14.555], [-2.653, 5.969, -14.441], [4.32, 5.485, -14.328], [1.706, 4.24, -14.291], [-3.568, 7.439, -14.262], [1.707, 7.145, -14.203], [4.298, 2.525, -14.186], [6.992, 3.907, -14.139], [-3.576, 4.478, -14.127], [-0.987, 8.848, -14.126], [1.706, 1.253, -14.116], [-6.176, 6.152, -14.101], [-0.911, 2.924, -14.083], [-0.899, 5.858, -14.049], [-2.69, 3.011, -14.06], [-2.73, 8.95, -13.993], [2.589, 5.745, -13.997], [-0.05, 4.403, -13.914], [-0.07, 10.264, -13.91], [-5.338, 7.652, -13.873], [3.479, 4.041, -13.335], [6.009, 5.317, -13.257], [-4.335, 5.983, -13.216], [0.789, 8.534, -13.229], [1.007, 2.827, -13.199], [-1.841, 7.37, -13.154], [-1.927, 10.585, -13.014], [-1.904, 4.443, -12.986], [2.052, 6.818, -12.254], [-5.907, 8.651, -12.188], [1.961, 4.447, -11.767], [7.63, 3.904, -11.414], [-3.532, 7.92, -11.338], [-3.599, 3.876, -11.321], [-0.434, 7.705, -11.152], [4.406, 3.924, -11.114], [-0.473, 3.965, -11.058], [-3.997, 5.896, -9.889], [-0.016, 9.802, -9.867], [-0.103, 1.909, -9.761], [-3.804, 9.797, -9.73], [4.104, 5.919, -9.694], [-0.078, 5.881, -9.59], [1.962, 1.948, -8.398], [1.942, 9.821, -8.382], [2.024, 5.889, -8.325], [-1.888, 9.832, -8.28], [-2.088, 5.91, -8.286], [-1.909, 1.978, -8.173], [1.971, 7.869, -6.981], [-5.901, 7.852, -6.996], [5.908, 3.915, -6.912], [-1.978, 3.963, -6.912], [-1.976, 7.869, -6.939], [1.975, 3.905, -6.991], [-3.93, 3.931, -5.61], [-3.93, 7.862, -5.61], [0.0, 0.0, -5.61], [0.0, 3.931, -5.61], [0.0, 7.862, -5.61], [3.93, 3.931, -5.61], [-3.93, 5.896, -4.171], [-3.93, 9.827, -4.171], [0.0, 1.965, -4.171], [0.0, 5.896, -4.171], [0.0, 9.827, -4.171], [3.93, 5.896, -4.171], [1.965, 9.827, -2.731], [1.965, 1.965, -2.731], [5.896, 5.896, -2.731], [-1.965, 5.896, -2.731], [-1.965, 9.827, -2.731], [1.965, 5.896, -2.731], [1.965, 7.862, -1.39], [-5.896, 7.862, -1.39], [5.896, 3.931, -1.39], [-1.965, 3.931, -1.39], [-1.965, 7.862, -1.39], [1.965, 3.931, -1.39], [-3.93, 3.931, -0.048], [-3.93, 7.862, -0.048], [0.0, 0.0, -0.048], [0.0, 3.931, -0.048], [0.0, 7.862, -0.048], [3.93, 3.931, -0.048], [-3.93, 5.896, 1.39], [-3.93, 9.827, 1.39], [0.0, 1.965, 1.39], [0.0, 5.896, 1.39], [0.0, 9.827, 1.39], [3.93, 5.896, 1.39], [1.965, 9.827, 2.83], [1.965, 1.965, 2.83], [5.896, 5.896, 2.83], [-1.965, 5.896, 2.83], [-1.965, 9.827, 2.83], [1.965, 5.896, 2.83], [1.965, 7.862, 4.172], [-5.896, 7.862, 4.172], [5.896, 3.931, 4.172], [-1.965, 3.931, 4.172], [-1.965, 7.862, 4.172], [1.965, 3.931, 4.172], [-3.93, 3.931, 5.513], [-3.93, 7.862, 5.513], [0.0, 0.0, 5.513], [0.0, 3.931, 5.513], [0.0, 7.862, 5.513], [3.93, 3.931, 5.513], [-3.913, 5.905, 6.947], [-3.919, 9.83, 6.959], [-0.02, 1.952, 6.939], [0.005, 5.904, 6.97], [-0.021, 9.822, 6.947], [3.93, 5.89, 6.971], [1.966, 9.767, 8.337], [1.946, 1.97, 8.345], [-1.962, 5.977, 8.408], [5.902, 5.821, 8.409], [1.968, 5.908, 8.416], [-1.964, 9.852, 8.421], [-5.895, 7.819, 9.602], [-1.961, 3.931, 9.642], [1.907, 3.921, 9.752], [1.983, 7.863, 9.804], [-1.894, 7.945, 9.816], [5.795, 3.887, 9.85], [-7.795, 7.88, 10.994], [-3.989, 7.88, 10.994], [-0.086, 4.077, 11.061], [-3.837, 3.859, 11.066], [3.722, 3.76, 11.279], [0.076, 8.066, 11.31], [-3.258, 5.929, 12.265], [-0.357, 1.992, 12.326], [-4.703, 9.123, 12.992], [3.642, 6.039, 13.007], [0.761, 10.405, 13.032], [-2.266, 10.334, 13.046], [0.27, 5.78, 13.096], [0.624, 8.137, 13.652], [3.58, 3.665, 13.664], [-1.742, 7.389, 13.744], [5.786, 5.023, 13.808], [-4.974, 5.483, 13.814], [1.299, 2.879, 13.841], [2.066, 5.824, 14.818], [-0.612, 10.36, 14.93], [-5.734, 7.818, 14.958], [-3.135, 9.168, 14.959], [4.613, 7.075, 14.997], [-0.428, 4.568, 15.006], [1.178, 7.469, 15.572], [3.827, 2.914, 15.664], [0.324, 8.869, 15.688], [2.996, 4.322, 15.707], [-4.091, 4.819, 15.725], [1.219, 1.579, 15.744], [-1.438, 6.168, 15.764], [6.436, 4.192, 15.768], [0.378, 3.016, 15.834], [-4.923, 6.275, 15.83], [-2.285, 7.586, 15.854], [5.608, 5.636, 15.869], [-2.294, 4.659, 15.859], [-7.518, 7.932, 15.909], [2.912, 7.252, 16.0], [-4.885, 9.249, 16.011], [0.352, 5.984, 16.037], [-2.281, 10.563, 16.062], [-1.433, 3.223, 16.292], [-4.063, 7.779, 16.308], [1.156, 10.404, 16.318], [1.21, 4.534, 16.358], [-1.452, 9.102, 16.374], [3.789, 5.823, 16.383], [-3.12, 6.074, 17.142], [2.076, 8.682, 17.153], [-0.447, 1.509, 17.151], [-0.4, 7.445, 17.17], [2.221, 2.856, 17.178], [4.734, 4.126, 17.182], [-2.158, 4.405, 17.846], [-7.391, 7.687, 17.855], [3.073, 7.0, 17.865], [0.491, 5.718, 17.884], [-4.758, 8.994, 17.897], [-2.147, 10.299, 17.906], [1.327, 4.293, 18.2], [-3.933, 7.554, 18.172], [-1.312, 2.988, 18.156], [1.288, 10.191, 18.168], [3.923, 5.592, 18.219], [-1.311, 8.871, 18.207], [1.308, 7.233, 18.331], [3.935, 2.647, 18.327], [-1.324, 5.931, 18.254], [1.311, 1.353, 18.274], [-3.956, 4.604, 18.268], [6.547, 3.974, 18.289], [3.1, 4.086, 18.714], [-2.147, 7.352, 18.675], [0.479, 2.781, 18.675], [-4.78, 6.042, 18.66], [5.718, 5.406, 18.675], [0.47, 8.681, 18.694], [2.125, 5.796, 19.415], [-3.113, 9.064, 19.406], [-0.489, 4.496, 19.383], [-5.738, 7.766, 19.388], [-3.114, 3.18, 19.39], [-0.495, 10.393, 19.4], [1.166, 7.515, 20.147], [3.785, 2.925, 20.153], [-1.455, 6.205, 20.116], [1.163, 1.622, 20.126], [-4.084, 4.888, 20.112], [6.404, 4.244, 20.132], [2.951, 4.357, 20.528], [-2.283, 7.629, 20.514], [0.329, 3.052, 20.508], [-4.916, 6.318, 20.492], [5.566, 5.673, 20.508], [0.335, 8.952, 20.508], [0.33, 5.997, 20.58], [-4.916, 9.271, 20.57], [-2.292, 4.696, 20.553], [-7.532, 7.972, 20.575], [2.956, 7.308, 20.572], [-2.285, 10.589, 20.582], [1.168, 4.564, 20.961], [-4.087, 7.834, 20.939], [-1.461, 3.263, 20.937], [1.164, 10.466, 20.946], [3.774, 5.874, 20.964], [-1.447, 9.155, 20.939], [-0.485, 7.446, 21.683], [2.131, 2.842, 21.691], [-3.132, 6.126, 21.674], [-0.511, 1.546, 21.685], [2.131, 8.744, 21.68], [4.75, 4.165, 21.694], [0.475, 5.727, 22.399], [-4.783, 9.002, 22.414], [-2.152, 4.428, 22.392], [-7.397, 7.696, 22.402], [3.084, 7.025, 22.412], [-2.137, 10.335, 22.409], [1.316, 4.275, 22.792], [-3.957, 7.573, 22.778], [-1.32, 2.996, 22.776], [1.306, 10.176, 22.775], [3.898, 5.588, 22.802], [-1.288, 8.896, 22.767], [1.308, 7.242, 22.938], [3.924, 2.658, 22.902], [-1.325, 5.955, 22.911], [1.279, 1.354, 22.924], [-3.938, 4.603, 22.882], [6.527, 4.005, 22.977]]}, "structure_relaxed_in_r2scan": {"lattice_angstrom": [[7.861, 3.931, 0.0], [-7.861, 7.861, 0.0], [-6.579, 2.061, 39.307]], "species": ["B", "B", "B", "B", "B", "B", "Fe", "Fe", "Fe", "Fe", "Fe", "Fe", "B", "B", "B", "B", "B", "B", "B", "B", "B", "B", "B", "B", "B", "B", "B", "B", "B", "B", "B", "B", "B", "B", "B", "B", "Fe", "Fe", "Fe", "Fe", "Fe", "Fe", "Fe", "Fe", "P", "P", "P", "Ga", "Ga", "Ga", "Ga", "Ga", "Ga", "As", "As", "As", "As", "As", "As", "Ga", "Ga", "Ga", "Ga", "Ga", "Ga", "P", "P", "P", "P", "P", "P", "Ga", "Ga", "Ga", "Ga", "Ga", "Ga", "As", "As", "As", "As", "As", "As", "Ga", "Ga", "Ga", "Ga", "Ga", "Ga", "P", "P", "P", "P", "P", "P", "Ga", "Ga", "Ga", "Ga", "Ga", "Ga", "As", "As", "As", "As", "As", "As", "Ga", "Ga", "Ga", "Ga", "Ga", "Ga", "P", "P", "P", "P", "P", "P", "Ga", "Ga", "Ga", "Ga", "Ga", "Ga", "As", "As", "As", "As", "As", "As", "Ga", "Ga", "Ga", "Ga", "Ga", "Ga", "P", "P", "P", "P", "P", "P", "Ga", "Ga", "Ga", "Ga", "Ga", "Ga", "As", "As", "Ga", "As", "As", "As", "As", "Fe", "Fe", "Ga", "Ga", "Ga", "Ga", "Fe", "Fe", "Fe", "Fe", "Fe", "Fe", "B", "B", "B", "B", "B", "B", "B", "B", "B", "B", "B", "B", "B", "B", "B", "B", "B", "B", "B", "B", "B", "B", "B", "B", "Fe", "Fe", "Fe", "Fe", "Fe", "Fe", "B", "B", "B", "B", "B", "B", "B", "B", "B", "B", "B", "B", "B", "B", "B", "B", "B", "B", "B", "B", "B", "B", "B", "B", "Fe", "Fe", "Fe", "Fe", "Fe", "Fe", "B", "B", "B", "B", "B", "B", "B", "B", "B", "B", "B", "B", "B", "B", "B", "B", "B", "B", "B", "B", "B", "B", "B", "B", "Fe", "Fe", "Fe", "Fe", "Fe", "Fe", "B", "B", "B", "B", "B", "B", "B", "B", "B", "B", "B", "B", "B", "B", "B", "B", "B", "B"], "cartesian_positions_angstrom": [[4.426, 5.302, -16.217], [1.823, 3.965, -16.154], [-3.431, 7.272, -16.171], [-0.813, 8.547, -16.116], [-0.766, 2.652, -16.108], [1.817, 9.851, -16.084], [-1.703, 10.249, -15.468], [3.508, 6.969, -15.434], [-1.629, 4.383, -15.46], [-4.361, 8.932, -15.405], [0.806, 5.634, -15.394], [-7.015, 7.592, -15.361], [2.545, 2.773, -14.64], [5.17, 4.042, -14.591], [-0.145, 7.374, -14.597], [2.52, 8.66, -14.556], [-0.075, 1.504, -14.548], [-2.659, 6.006, -14.48], [4.306, 5.516, -14.278], [1.702, 4.255, -14.257], [-3.569, 7.48, -14.234], [1.684, 7.129, -14.183], [4.301, 2.547, -14.138], [6.983, 3.912, -14.124], [-3.577, 4.489, -14.127], [-1.0, 8.888, -14.075], [1.702, 1.243, -14.118], [-6.192, 6.155, -14.053], [-0.909, 2.966, -14.0], [-0.894, 5.882, -13.984], [-2.685, 3.042, -14.055], [-2.733, 8.987, -13.937], [2.579, 5.742, -13.986], [-0.041, 4.435, -13.81], [-0.052, 10.298, -13.816], [-5.343, 7.654, -13.887], [3.47, 4.052, -13.318], [6.01, 5.334, -13.276], [-4.316, 6.008, -13.223], [0.764, 8.515, -13.206], [1.038, 2.823, -13.174], [-1.853, 7.383, -13.163], [-1.902, 10.602, -12.974], [-1.937, 4.491, -12.98], [2.03, 6.775, -12.233], [-5.928, 8.657, -12.18], [1.981, 4.441, -11.684], [7.671, 3.875, -11.35], [-3.56, 7.937, -11.312], [-3.618, 3.889, -11.302], [-0.437, 7.752, -11.153], [4.545, 3.949, -11.145], [-0.528, 3.9, -11.084], [-4.027, 5.913, -9.866], [-0.018, 9.79, -9.799], [-0.09, 1.899, -9.728], [-3.817, 9.841, -9.731], [4.093, 5.917, -9.688], [-0.08, 5.868, -9.658], [1.978, 1.958, -8.374], [1.932, 9.827, -8.328], [2.006, 5.887, -8.335], [-1.92, 9.833, -8.25], [-2.078, 5.904, -8.302], [-1.919, 1.978, -8.161], [1.97, 7.857, -6.974], [-5.898, 7.867, -6.978], [5.904, 3.922, -6.9], [-1.974, 3.968, -6.912], [-1.974, 7.856, -6.941], [1.972, 3.915, -6.986], [-3.93, 3.931, -5.61], [-3.93, 7.862, -5.61], [0.0, 0.0, -5.61], [0.0, 3.931, -5.61], [0.0, 7.862, -5.61], [3.93, 3.931, -5.61], [-3.93, 5.896, -4.171], [-3.93, 9.827, -4.171], [0.0, 1.965, -4.171], [0.0, 5.896, -4.171], [0.0, 9.827, -4.171], [3.93, 5.896, -4.171], [1.965, 9.827, -2.731], [1.965, 1.965, -2.731], [5.896, 5.896, -2.731], [-1.965, 5.896, -2.731], [-1.965, 9.827, -2.731], [1.965, 5.896, -2.731], [1.965, 7.862, -1.39], [-5.896, 7.862, -1.39], [5.896, 3.931, -1.39], [-1.965, 3.931, -1.39], [-1.965, 7.862, -1.39], [1.965, 3.931, -1.39], [-3.93, 3.931, -0.048], [-3.93, 7.862, -0.048], [0.0, 0.0, -0.048], [0.0, 3.931, -0.048], [0.0, 7.862, -0.048], [3.93, 3.931, -0.048], [-3.93, 5.896, 1.39], [-3.93, 9.827, 1.39], [0.0, 1.965, 1.39], [0.0, 5.896, 1.39], [0.0, 9.827, 1.39], [3.93, 5.896, 1.39], [1.965, 9.827, 2.83], [1.965, 1.965, 2.83], [5.896, 5.896, 2.83], [-1.965, 5.896, 2.83], [-1.965, 9.827, 2.83], [1.965, 5.896, 2.83], [1.965, 7.862, 4.172], [-5.896, 7.862, 4.172], [5.896, 3.931, 4.172], [-1.965, 3.931, 4.172], [-1.965, 7.862, 4.172], [1.965, 3.931, 4.172], [-3.93, 3.931, 5.513], [-3.93, 7.862, 5.513], [0.0, 0.0, 5.513], [0.0, 3.931, 5.513], [0.0, 7.862, 5.513], [3.93, 3.931, 5.513], [-3.913, 5.907, 6.94], [-3.924, 9.832, 6.962], [-0.02, 1.954, 6.938], [0.005, 5.903, 6.964], [-0.027, 9.824, 6.937], [3.932, 5.894, 6.967], [1.96, 9.792, 8.318], [1.938, 1.982, 8.354], [-1.965, 5.982, 8.405], [5.903, 5.824, 8.409], [1.968, 5.901, 8.409], [-1.963, 9.842, 8.423], [-5.908, 7.83, 9.598], [-1.978, 3.938, 9.632], [1.904, 3.934, 9.767], [1.979, 7.877, 9.754], [-1.874, 7.932, 9.82], [5.808, 3.892, 9.842], [-7.798, 7.848, 11.004], [-3.99, 7.881, 10.957], [-0.109, 4.1, 11.051], [-3.867, 3.875, 11.028], [3.736, 3.732, 11.281], [0.139, 8.076, 11.299], [-3.309, 5.925, 12.258], [-0.296, 2.01, 12.31], [-4.597, 9.127, 12.968], [3.623, 6.044, 12.996], [0.812, 10.469, 13.085], [-2.161, 10.484, 13.115], [0.214, 5.828, 13.128], [0.62, 8.144, 13.668], [3.586, 3.671, 13.707], [-1.79, 7.417, 13.732], [5.804, 5.158, 13.778], [-4.988, 5.405, 13.832], [1.339, 2.81, 13.875], [2.065, 5.784, 14.87], [-0.642, 10.285, 14.951], [-5.675, 7.834, 14.975], [-3.108, 9.171, 14.952], [4.658, 7.087, 15.005], [-0.396, 4.53, 15.017], [1.192, 7.453, 15.556], [3.855, 2.912, 15.67], [0.35, 8.849, 15.692], [3.012, 4.304, 15.727], [-4.068, 4.828, 15.741], [1.245, 1.56, 15.754], [-1.416, 6.161, 15.747], [6.456, 4.186, 15.728], [0.403, 2.979, 15.876], [-4.9, 6.256, 15.846], [-2.263, 7.553, 15.83], [5.632, 5.61, 15.866], [-2.272, 4.66, 15.859], [-7.514, 7.915, 15.841], [2.937, 7.252, 15.968], [-4.852, 9.254, 16.013], [0.362, 5.966, 16.03], [-2.26, 10.565, 16.062], [-1.416, 3.204, 16.3], [-4.025, 7.768, 16.287], [1.171, 10.393, 16.28], [1.23, 4.512, 16.357], [-1.451, 9.086, 16.389], [3.815, 5.813, 16.356], [-3.08, 6.073, 17.174], [2.054, 8.641, 17.174], [-0.438, 1.488, 17.17], [-0.353, 7.433, 17.21], [2.245, 2.853, 17.205], [4.744, 4.116, 17.216], [-2.138, 4.389, 17.868], [-7.388, 7.669, 17.862], [3.08, 6.999, 17.89], [0.512, 5.706, 17.911], [-4.738, 8.996, 17.919], [-2.135, 10.282, 17.922], [1.343, 4.286, 18.193], [-3.908, 7.556, 18.146], [-1.293, 2.973, 18.139], [1.306, 10.187, 18.13], [3.93, 5.596, 18.186], [-1.299, 8.857, 18.199], [1.33, 7.212, 18.358], [3.96, 2.633, 18.348], [-1.296, 5.913, 18.261], [1.331, 1.328, 18.262], [-3.934, 4.592, 18.257], [6.568, 3.947, 18.288], [3.119, 4.084, 18.688], [-2.128, 7.343, 18.652], [0.49, 2.768, 18.643], [-4.769, 6.037, 18.605], [5.733, 5.391, 18.643], [0.483, 8.677, 18.675], [2.156, 5.772, 19.427], [-3.092, 9.046, 19.429], [-0.471, 4.472, 19.394], [-5.716, 7.746, 19.385], [-3.101, 3.159, 19.394], [-0.471, 10.368, 19.413], [1.202, 7.474, 20.183], [3.825, 2.887, 20.194], [-1.419, 6.17, 20.14], [1.196, 1.584, 20.141], [-4.049, 4.849, 20.132], [6.436, 4.203, 20.155], [2.979, 4.324, 20.511], [-2.252, 7.603, 20.491], [0.358, 3.02, 20.478], [-4.891, 6.284, 20.443], [5.591, 5.639, 20.48], [0.36, 8.917, 20.492], [0.358, 5.959, 20.6], [-4.896, 9.234, 20.588], [-2.265, 4.66, 20.561], [-7.503, 7.939, 20.572], [2.982, 7.269, 20.587], [-2.253, 10.551, 20.609], [1.2, 4.524, 20.922], [-4.055, 7.794, 20.889], [-1.426, 3.223, 20.9], [1.206, 10.431, 20.89], [3.817, 5.836, 20.931], [-1.412, 9.121, 20.921], [-0.467, 7.427, 21.653], [2.152, 2.822, 21.663], [-3.112, 6.104, 21.642], [-0.485, 1.524, 21.648], [2.164, 8.723, 21.645], [4.767, 4.141, 21.675], [0.487, 5.718, 22.42], [-4.78, 8.989, 22.436], [-2.128, 4.413, 22.405], [-7.373, 7.689, 22.389], [3.097, 7.009, 22.429], [-2.114, 10.318, 22.442], [1.329, 4.25, 22.786], [-3.946, 7.549, 22.748], [-1.292, 2.974, 22.763], [1.328, 10.151, 22.736], [3.92, 5.564, 22.798], [-1.263, 8.878, 22.802], [1.335, 7.235, 22.929], [3.942, 2.643, 22.901], [-1.304, 5.938, 22.897], [1.293, 1.348, 22.912], [-3.919, 4.595, 22.863], [6.558, 3.98, 22.947]]}}, {"contact_face": "(010)", "contact_strains_percent": [-2.3, -2.6], "area_angstrom2": 77.2, "formula": "As20B144Fe46Ga45P25", "electron_barrier_eV": 0.88, "hole_barrier_eV": 0.92, "interface_energy_J_per_m2": 2.16, "rough_electron_barriers_at_the_semiconductors_upper_and_lower_faces_from_the_field_in_its_middle_eV": [0.83, 0.94], "depth_of_the_deepest_atom_whose_bonding_differs_from_the_bulks_angstrom": 4.0, "k_mesh": [4, 4, 1], "largest_force_eV_per_angstrom": 0.041, "relaxation_settled": true, "thickest_mixed_layer_angstrom": 0.2, "contact_atoms": 190, "contact_atoms_over_3.6_angstrom_from_the_semiconductors": 128, "structure_from_the_learned_potential": {"lattice_angstrom": [[-7.861, 3.931, 0.0], [-3.93, -7.861, 0.0], [1.04, -3.993, 41.55]], "species": ["B", "B", "B", "B", "B", "B", "Fe", "Fe", "Fe", "Fe", "Fe", "Fe", "B", "B", "B", "B", "B", "B", "B", "B", "B", "B", "B", "B", "B", "B", "B", "B", "B", "B", "B", "B", "B", "B", "B", "B", "Fe", "Fe", "Fe", "Fe", "Fe", "Fe", "P", "P", "P", "P", "Fe", "Fe", "P", "Ga", "Ga", "Ga", "Ga", "Ga", "As", "As", "As", "As", "As", "Ga", "Ga", "Ga", "Ga", "Ga", "P", "P", "P", "P", "P", "Ga", "Ga", "Ga", "Ga", "Ga", "As", "As", "As", "As", "As", "Ga", "Ga", "Ga", "Ga", "Ga", "P", "P", "P", "P", "P", "Ga", "Ga", "Ga", "Ga", "Ga", "As", "As", "As", "As", "As", "Ga", "Ga", "Ga", "Ga", "Ga", "P", "P", "P", "P", "P", "Ga", "Ga", "Ga", "Ga", "Ga", "As", "As", "As", "As", "As", "Ga", "Ga", "Ga", "Ga", "Ga", "P", "P", "P", "Ga", "P", "P", "Ga", "Ga", "Fe", "Fe", "Ga", "Ga", "Fe", "Fe", "Fe", "Fe", "Fe", "Fe", "B", "B", "B", "B", "B", "B", "B", "B", "B", "B", "B", "B", "B", "B", "B", "B", "B", "B", "B", "B", "B", "B", "B", "B", "Fe", "Fe", "Fe", "Fe", "Fe", "Fe", "B", "B", "B", "B", "B", "B", "B", "B", "B", "B", "B", "B", "B", "B", "B", "B", "B", "B", "B", "B", "B", "B", "B", "B", "Fe", "Fe", "Fe", "Fe", "Fe", "Fe", "B", "B", "B", "B", "B", "B", "B", "B", "B", "B", "B", "B", "B", "B", "B", "B", "B", "B", "B", "B", "B", "B", "B", "B", "Fe", "Fe", "Fe", "Fe", "Fe", "Fe", "B", "B", "B", "B", "B", "B", "B", "B", "B", "B", "B", "B", "B", "B", "B", "B", "B", "B", "B", "B", "B", "B", "B", "B", "Fe", "Fe", "Fe", "Fe", "Fe", "Fe", "B", "B", "B", "B", "B", "B", "B", "B", "B", "B", "B", "B", "B", "B", "B", "B", "B", "B"], "cartesian_positions_angstrom": [[-3.846, -3.431, -16.978], [-6.461, -2.097, -16.946], [-7.113, 3.14, -16.937], [-9.087, -0.817, -16.921], [-1.894, 0.496, -16.916], [-4.506, 1.808, -16.887], [-1.856, -2.768, -16.286], [-4.483, -1.451, -16.268], [-3.859, -6.682, -16.262], [-6.485, -5.377, -16.239], [-9.066, -4.091, -16.224], [-7.123, -0.138, -16.22], [-9.761, -2.14, -15.573], [-4.515, -4.751, -15.581], [-2.531, -0.807, -15.569], [-5.163, 0.475, -15.535], [-7.768, 1.799, -15.505], [-7.146, -3.434, -15.494], [-3.694, -3.15, -15.349], [-6.314, -1.806, -15.304], [-6.966, 3.448, -15.296], [-1.752, 0.817, -15.264], [-8.93, -0.518, -15.236], [-4.352, 2.102, -15.177], [-5.999, -4.428, -14.53], [-1.393, -1.848, -14.532], [-3.431, -5.751, -14.484], [-3.986, -0.579, -14.458], [-8.621, -3.117, -14.44], [-6.661, 0.794, -14.39], [-2.25, -3.456, -14.401], [-4.818, -2.18, -14.396], [-4.205, -7.351, -14.344], [-9.463, -4.803, -14.271], [-7.48, -0.886, -14.273], [-6.805, -6.082, -14.265], [-9.52, -1.441, -13.676], [-4.196, -3.987, -13.679], [-7.476, 2.659, -13.656], [-6.617, -2.688, -13.647], [-4.807, 1.043, -13.639], [-2.085, -0.126, -13.592], [-2.228, -2.252, -12.818], [-5.952, -5.101, -12.721], [-9.595, -3.569, -12.709], [-6.332, -0.372, -12.703], [-4.288, -1.446, -12.643], [-3.792, -6.45, -12.635], [-9.66, -0.229, -11.863], [-3.687, 0.481, -11.441], [-0.485, -0.403, -11.36], [-7.706, -3.887, -11.308], [-3.986, -3.883, -11.075], [-7.648, -0.052, -10.811], [-4.044, -1.763, -9.89], [-3.973, -6.019, -9.876], [-7.838, -5.757, -9.718], [-7.784, -2.094, -9.626], [-7.858, 1.981, -9.607], [-9.877, -1.996, -8.367], [-2.08, -1.968, -8.349], [-5.856, -5.922, -8.322], [-5.839, -1.979, -8.247], [-5.855, 2.019, -8.239], [-9.826, -3.895, -6.933], [-2.0, -3.946, -7.01], [-5.858, -3.963, -6.952], [-5.889, 0.013, -6.953], [-1.983, -0.015, -6.975], [-7.861, -3.931, -5.61], [-7.861, 0.0, -5.61], [-3.93, -3.931, -5.61], [-3.93, 0.0, -5.61], [0.0, 0.0, -5.61], [-7.861, -1.965, -4.171], [-7.861, 1.965, -4.171], [-3.93, -1.965, -4.171], [-3.93, 1.965, -4.171], [-3.93, -5.896, -4.171], [-9.826, -1.965, -2.731], [-1.965, -1.965, -2.731], [-5.896, -1.965, -2.731], [-5.896, 1.965, -2.731], [-5.896, -5.896, -2.731], [-9.826, -3.931, -1.39], [-1.965, -3.931, -1.39], [-5.896, -3.931, -1.39], [-5.896, 0.0, -1.39], [-1.965, 0.0, -1.39], [-7.861, -3.931, -0.048], [-7.861, 0.0, -0.048], [-3.93, -3.931, -0.048], [-3.93, 0.0, -0.048], [0.0, 0.0, -0.048], [-7.861, -1.965, 1.39], [-7.861, 1.965, 1.39], [-3.93, -1.965, 1.39], [-3.93, 1.965, 1.39], [-3.93, -5.896, 1.39], [-9.826, -1.965, 2.83], [-1.965, -1.965, 2.83], [-5.896, -1.965, 2.83], [-5.896, 1.965, 2.83], [-5.896, -5.896, 2.83], [-9.826, -3.931, 4.172], [-1.965, -3.931, 4.172], [-5.896, -3.931, 4.172], [-5.896, 0.0, 4.172], [-1.965, 0.0, 4.172], [-7.861, -3.931, 5.513], [-7.861, 0.0, 5.513], [-3.93, -3.931, 5.513], [-3.93, 0.0, 5.513], [0.0, 0.0, 5.513], [-7.982, -1.944, 6.986], [-7.842, 1.956, 7.043], [-3.831, -1.946, 6.969], [-4.067, 1.94, 6.86], [-3.824, -5.895, 6.976], [-5.971, -5.888, 8.045], [-5.903, -1.942, 8.183], [-5.863, 1.851, 8.494], [-1.908, -1.957, 8.549], [-9.839, -1.85, 8.749], [-5.996, -3.972, 9.295], [-2.129, 0.29, 9.764], [-5.854, -0.235, 9.817], [-3.954, -7.116, 10.412], [-2.402, -3.686, 10.332], [-9.433, -4.566, 10.396], [-7.327, 1.181, 11.076], [-7.423, -3.389, 11.025], [-1.582, -1.603, 11.062], [-9.73, -2.411, 11.09], [-3.962, -0.612, 11.081], [-4.85, -4.716, 11.168], [-5.906, -6.792, 12.087], [-6.493, -1.444, 12.138], [-3.604, -2.903, 12.144], [-10.823, -4.379, 12.175], [-8.426, -5.442, 12.205], [-9.1, -0.119, 12.191], [-8.404, -2.014, 12.75], [-3.062, -4.863, 12.769], [-5.684, -3.347, 12.757], [-1.06, -0.723, 12.818], [-3.85, -6.457, 12.794], [-6.527, -4.954, 12.816], [-3.809, 0.516, 12.891], [-6.342, 1.715, 12.948], [-9.155, -3.626, 12.929], [-1.885, -2.31, 12.991], [-4.59, -1.142, 13.024], [-7.203, 0.212, 13.053], [-6.886, -2.418, 13.731], [-4.212, -3.763, 13.748], [-2.282, 0.212, 13.784], [-9.486, -1.08, 13.812], [-4.873, 1.514, 13.851], [-7.503, 2.764, 13.836], [-5.412, -6.031, 13.955], [-7.998, -4.695, 14.003], [-10.632, -3.486, 14.043], [-6.074, -0.821, 14.062], [-3.417, -2.13, 14.054], [-8.683, 0.526, 14.094], [-3.456, -5.475, 14.697], [-6.055, -4.104, 14.695], [-8.697, -2.786, 14.73], [-1.482, -1.462, 14.769], [-4.095, -0.197, 14.791], [-6.714, 1.109, 14.834], [-2.153, 0.461, 15.451], [-4.089, -3.459, 15.412], [-7.37, 3.082, 15.469], [-9.34, -0.817, 15.456], [-4.764, 1.762, 15.503], [-6.724, -2.141, 15.406], [-5.283, -5.803, 15.657], [-3.294, -1.866, 15.724], [-10.503, -3.179, 15.712], [-8.538, 0.789, 15.75], [-7.886, -4.486, 15.685], [-5.92, -0.563, 15.735], [-1.005, -0.534, 16.42], [-2.99, -4.5, 16.382], [-6.247, 2.071, 16.448], [-8.207, -1.853, 16.396], [-3.628, 0.75, 16.432], [-5.594, -3.17, 16.37], [-3.788, -6.092, 16.699], [-1.811, -2.139, 16.736], [-9.01, -3.459, 16.71], [-7.05, 0.461, 16.75], [-6.391, -4.77, 16.69], [-4.43, -0.853, 16.737], [-5.744, -6.734, 17.375], [-3.78, -2.826, 17.387], [-10.981, -4.122, 17.396], [-9.032, -0.198, 17.398], [-8.354, -5.432, 17.394], [-6.398, -1.518, 17.396], [-1.174, -0.873, 18.067], [-3.139, -4.802, 18.045], [-6.413, 1.746, 18.088], [-8.373, -2.179, 18.051], [-3.792, 0.432, 18.078], [-5.753, -3.489, 18.036], [-3.938, -6.4, 18.366], [-1.977, -2.478, 18.385], [-9.169, -3.779, 18.369], [-7.218, 0.133, 18.388], [-6.547, -5.081, 18.361], [-4.593, -1.177, 18.386], [-2.295, 0.152, 19.036], [-4.267, -3.789, 19.032], [-7.542, 2.769, 19.045], [-9.508, -1.17, 19.038], [-4.914, 1.458, 19.045], [-6.883, -2.481, 19.036], [-5.43, -6.108, 19.362], [-3.466, -2.188, 19.372], [-10.668, -3.488, 19.36], [-8.709, 0.436, 19.371], [-8.043, -4.8, 19.363], [-6.084, -0.878, 19.373], [-3.455, -5.44, 20.02], [-1.491, -1.506, 20.033], [-8.69, -2.819, 20.025], [-6.728, 1.11, 20.033], [-6.071, -4.129, 20.025], [-4.104, -0.201, 20.033], [-2.136, 0.479, 20.691], [-4.101, -3.452, 20.687], [-7.378, 3.097, 20.694], [-9.341, -0.831, 20.69], [-4.753, 1.784, 20.695], [-6.716, -2.142, 20.69], [-5.266, -5.781, 21.015], [-3.298, -1.853, 21.021], [-10.501, -3.161, 21.008], [-8.54, 0.774, 21.018], [-7.88, -4.475, 21.012], [-5.914, -0.541, 21.022], [-1.01, -0.536, 21.681], [-2.971, -4.466, 21.671], [-6.243, 2.081, 21.678], [-8.204, -1.847, 21.675], [-3.624, 0.766, 21.682], [-5.589, -3.16, 21.679], [-3.772, -6.072, 21.985], [-1.81, -2.14, 22.009], [-9.007, -3.455, 21.987], [-7.048, 0.478, 21.999], [-6.392, -4.76, 22.002], [-4.422, -0.834, 22.009], [-5.751, -6.743, 22.671], [-3.783, -2.816, 22.67], [-10.987, -4.127, 22.653], [-9.023, -0.192, 22.662], [-8.358, -5.442, 22.66], [-6.391, -1.507, 22.673], [-1.183, -0.862, 23.335], [-3.133, -4.788, 23.324], [-6.412, 1.754, 23.326], [-8.36, -2.177, 23.324], [-3.783, 0.443, 23.342], [-5.75, -3.479, 23.343], [-3.931, -6.39, 23.633], [-1.983, -2.471, 23.661], [-9.161, -3.792, 23.632], [-7.217, 0.153, 23.65], [-6.556, -5.071, 23.658], [-4.572, -1.16, 23.665], [-2.294, 0.171, 24.356], [-4.256, -3.766, 24.354], [-7.554, 2.763, 24.31], [-9.498, -1.17, 24.313], [-4.918, 1.456, 24.335], [-6.862, -2.455, 24.352]]}, "structure_relaxed_in_r2scan": {"lattice_angstrom": [[-7.861, 3.931, 0.0], [-3.93, -7.861, 0.0], [1.057, -3.987, 41.535]], "species": ["B", "B", "B", "B", "B", "B", "Fe", "Fe", "Fe", "Fe", "Fe", "Fe", "B", "B", "B", "B", "B", "B", "B", "B", "B", "B", "B", "B", "B", "B", "B", "B", "B", "B", "B", "B", "B", "B", "B", "B", "Fe", "Fe", "Fe", "Fe", "Fe", "Fe", "P", "P", "P", "P", "Fe", "Fe", "P", "Ga", "Ga", "Ga", "Ga", "Ga", "As", "As", "As", "As", "As", "Ga", "Ga", "Ga", "Ga", "Ga", "P", "P", "P", "P", "P", "Ga", "Ga", "Ga", "Ga", "Ga", "As", "As", "As", "As", "As", "Ga", "Ga", "Ga", "Ga", "Ga", "P", "P", "P", "P", "P", "Ga", "Ga", "Ga", "Ga", "Ga", "As", "As", "As", "As", "As", "Ga", "Ga", "Ga", "Ga", "Ga", "P", "P", "P", "P", "P", "Ga", "Ga", "Ga", "Ga", "Ga", "As", "As", "As", "As", "As", "Ga", "Ga", "Ga", "Ga", "Ga", "P", "P", "P", "Ga", "P", "P", "Ga", "Ga", "Fe", "Fe", "Ga", "Ga", "Fe", "Fe", "Fe", "Fe", "Fe", "Fe", "B", "B", "B", "B", "B", "B", "B", "B", "B", "B", "B", "B", "B", "B", "B", "B", "B", "B", "B", "B", "B", "B", "B", "B", "Fe", "Fe", "Fe", "Fe", "Fe", "Fe", "B", "B", "B", "B", "B", "B", "B", "B", "B", "B", "B", "B", "B", "B", "B", "B", "B", "B", "B", "B", "B", "B", "B", "B", "Fe", "Fe", "Fe", "Fe", "Fe", "Fe", "B", "B", "B", "B", "B", "B", "B", "B", "B", "B", "B", "B", "B", "B", "B", "B", "B", "B", "B", "B", "B", "B", "B", "B", "Fe", "Fe", "Fe", "Fe", "Fe", "Fe", "B", "B", "B", "B", "B", "B", "B", "B", "B", "B", "B", "B", "B", "B", "B", "B", "B", "B", "B", "B", "B", "B", "B", "B", "Fe", "Fe", "Fe", "Fe", "Fe", "Fe", "B", "B", "B", "B", "B", "B", "B", "B", "B", "B", "B", "B", "B", "B", "B", "B", "B", "B"], "cartesian_positions_angstrom": [[-3.883, -3.452, -16.909], [-6.502, -2.129, -16.891], [-7.158, 3.106, -16.866], [-9.124, -0.844, -16.864], [-1.934, 0.472, -16.82], [-4.548, 1.767, -16.814], [-1.912, -2.801, -16.219], [-4.522, -1.502, -16.234], [-3.902, -6.714, -16.217], [-6.524, -5.406, -16.184], [-9.111, -4.122, -16.184], [-7.168, -0.173, -16.192], [-9.795, -2.172, -15.503], [-4.564, -4.792, -15.497], [-2.566, -0.836, -15.49], [-5.192, 0.454, -15.488], [-7.802, 1.762, -15.439], [-7.195, -3.461, -15.457], [-3.747, -3.18, -15.268], [-6.35, -1.82, -15.258], [-7.004, 3.437, -15.227], [-1.78, 0.811, -15.14], [-8.961, -0.543, -15.185], [-4.385, 2.07, -15.097], [-6.057, -4.447, -14.488], [-1.422, -1.882, -14.469], [-3.438, -5.752, -14.394], [-4.033, -0.595, -14.393], [-8.66, -3.176, -14.385], [-6.686, 0.768, -14.35], [-2.303, -3.531, -14.31], [-4.861, -2.164, -14.328], [-4.225, -7.358, -14.252], [-9.486, -4.83, -14.203], [-7.505, -0.876, -14.225], [-6.856, -6.102, -14.129], [-9.431, -1.502, -13.629], [-4.314, -3.97, -13.615], [-7.472, 2.642, -13.605], [-6.705, -2.688, -13.61], [-4.884, 1.029, -13.586], [-2.117, -0.2, -13.53], [-2.286, -2.291, -12.771], [-6.098, -4.882, -12.633], [-9.691, -3.596, -12.654], [-6.347, -0.373, -12.658], [-4.331, -1.467, -12.593], [-3.734, -6.459, -12.573], [-9.606, -0.256, -11.817], [-3.595, 0.53, -11.53], [-0.712, -0.341, -11.354], [-7.836, -3.804, -11.233], [-3.942, -3.947, -11.054], [-7.626, 0.007, -10.754], [-4.019, -1.785, -9.906], [-3.981, -6.069, -9.86], [-7.844, -5.766, -9.725], [-7.794, -2.043, -9.565], [-7.858, 2.064, -9.612], [-9.894, -1.994, -8.339], [-2.073, -1.977, -8.343], [-5.876, -5.91, -8.312], [-5.803, -1.988, -8.249], [-5.844, 2.013, -8.238], [-9.824, -3.902, -6.922], [-2.003, -3.946, -6.988], [-5.858, -3.954, -6.938], [-5.894, 0.008, -6.948], [-1.982, -0.015, -6.965], [-7.861, -3.931, -5.61], [-7.861, 0.0, -5.61], [-3.93, -3.931, -5.61], [-3.93, 0.0, -5.61], [0.0, 0.0, -5.61], [-7.861, -1.965, -4.171], [-7.861, 1.965, -4.171], [-3.93, -1.965, -4.171], [-3.93, 1.965, -4.171], [-3.93, -5.896, -4.171], [-9.826, -1.965, -2.731], [-1.965, -1.965, -2.731], [-5.896, -1.965, -2.731], [-5.896, 1.965, -2.731], [-5.896, -5.896, -2.731], [-9.826, -3.931, -1.39], [-1.965, -3.931, -1.39], [-5.896, -3.931, -1.39], [-5.896, 0.0, -1.39], [-1.965, 0.0, -1.39], [-7.861, -3.931, -0.048], [-7.861, 0.0, -0.048], [-3.93, -3.931, -0.048], [-3.93, 0.0, -0.048], [0.0, 0.0, -0.048], [-7.861, -1.965, 1.39], [-7.861, 1.965, 1.39], [-3.93, -1.965, 1.39], [-3.93, 1.965, 1.39], [-3.93, -5.896, 1.39], [-9.826, -1.965, 2.83], [-1.965, -1.965, 2.83], [-5.896, -1.965, 2.83], [-5.896, 1.965, 2.83], [-5.896, -5.896, 2.83], [-9.826, -3.931, 4.172], [-1.965, -3.931, 4.172], [-5.896, -3.931, 4.172], [-5.896, 0.0, 4.172], [-1.965, 0.0, 4.172], [-7.861, -3.931, 5.513], [-7.861, 0.0, 5.513], [-3.93, -3.931, 5.513], [-3.93, 0.0, 5.513], [0.0, 0.0, 5.513], [-7.988, -1.948, 7.003], [-7.835, 1.954, 7.032], [-3.842, -1.95, 6.976], [-4.024, 1.952, 6.843], [-3.815, -5.897, 6.964], [-5.945, -5.931, 8.07], [-5.91, -1.958, 8.233], [-5.815, 1.892, 8.456], [-1.904, -2.03, 8.542], [-9.872, -1.848, 8.781], [-5.98, -4.012, 9.33], [-2.066, 0.216, 9.737], [-5.812, -0.141, 9.729], [-3.944, -7.104, 10.435], [-2.424, -3.655, 10.378], [-9.464, -4.625, 10.442], [-7.362, 1.072, 11.1], [-7.444, -3.444, 11.022], [-1.63, -1.641, 11.073], [-9.686, -2.496, 11.111], [-3.983, -0.586, 11.103], [-4.901, -4.788, 11.228], [-5.952, -6.864, 12.152], [-6.492, -1.561, 12.236], [-3.682, -2.928, 12.188], [-10.878, -4.403, 12.219], [-8.45, -5.492, 12.248], [-9.143, -0.166, 12.23], [-8.429, -2.07, 12.777], [-3.122, -4.896, 12.795], [-5.726, -3.424, 12.795], [-1.116, -0.797, 12.842], [-3.895, -6.433, 12.814], [-6.554, -5.011, 12.861], [-3.856, 0.467, 12.921], [-6.396, 1.661, 12.952], [-9.184, -3.672, 12.944], [-1.934, -2.366, 13.007], [-4.639, -1.172, 13.054], [-7.224, 0.147, 13.067], [-6.927, -2.49, 13.786], [-4.243, -3.792, 13.792], [-2.334, 0.152, 13.821], [-9.536, -1.136, 13.823], [-4.925, 1.469, 13.871], [-7.54, 2.72, 13.854], [-5.431, -6.083, 13.978], [-8.03, -4.736, 14.034], [-10.67, -3.493, 14.049], [-6.108, -0.863, 14.099], [-3.453, -2.15, 14.077], [-8.708, 0.476, 14.107], [-3.492, -5.474, 14.786], [-6.07, -4.143, 14.768], [-8.729, -2.815, 14.79], [-1.505, -1.508, 14.814], [-4.137, -0.224, 14.842], [-6.753, 1.083, 14.872], [-2.186, 0.414, 15.483], [-4.126, -3.5, 15.459], [-7.408, 3.044, 15.496], [-9.38, -0.869, 15.479], [-4.795, 1.734, 15.521], [-6.758, -2.185, 15.456], [-5.314, -5.846, 15.682], [-3.328, -1.901, 15.743], [-10.543, -3.212, 15.718], [-8.578, 0.732, 15.761], [-7.92, -4.521, 15.707], [-5.958, -0.6, 15.757], [-1.04, -0.582, 16.45], [-3.014, -4.527, 16.427], [-6.28, 2.035, 16.474], [-8.243, -1.892, 16.429], [-3.664, 0.719, 16.46], [-5.628, -3.208, 16.417], [-3.826, -6.14, 16.717], [-1.849, -2.2, 16.752], [-9.051, -3.511, 16.725], [-7.089, 0.411, 16.766], [-6.434, -4.826, 16.71], [-4.474, -0.9, 16.756], [-5.778, -6.782, 17.422], [-3.811, -2.853, 17.428], [-11.016, -4.159, 17.435], [-9.057, -0.234, 17.44], [-8.392, -5.47, 17.441], [-6.435, -1.551, 17.443], [-1.192, -0.889, 18.106], [-3.158, -4.814, 18.091], [-6.432, 1.734, 18.125], [-8.397, -2.196, 18.094], [-3.812, 0.422, 18.116], [-5.773, -3.506, 18.086], [-3.965, -6.427, 18.389], [-2.004, -2.508, 18.412], [-9.2, -3.804, 18.393], [-7.242, 0.112, 18.418], [-6.576, -5.115, 18.387], [-4.621, -1.199, 18.413], [-2.325, 0.122, 19.08], [-4.293, -3.812, 19.076], [-7.567, 2.743, 19.086], [-9.533, -1.194, 19.081], [-4.943, 1.434, 19.09], [-6.912, -2.507, 19.081], [-5.448, -6.124, 19.39], [-3.486, -2.2, 19.408], [-10.688, -3.502, 19.391], [-8.727, 0.421, 19.409], [-8.063, -4.808, 19.39], [-6.106, -0.892, 19.409], [-3.483, -5.471, 20.061], [-1.517, -1.536, 20.067], [-8.721, -2.85, 20.069], [-6.756, 1.085, 20.074], [-6.103, -4.16, 20.066], [-4.136, -0.225, 20.071], [-2.171, 0.429, 20.737], [-4.133, -3.494, 20.732], [-7.414, 3.049, 20.74], [-9.375, -0.875, 20.737], [-4.791, 1.737, 20.746], [-6.753, -2.189, 20.738], [-5.294, -5.815, 21.052], [-3.325, -1.879, 21.063], [-10.533, -3.195, 21.048], [-8.568, 0.743, 21.065], [-7.91, -4.505, 21.049], [-5.946, -0.573, 21.067], [-1.04, -0.576, 21.734], [-2.998, -4.499, 21.724], [-6.275, 2.043, 21.734], [-8.236, -1.881, 21.731], [-3.655, 0.731, 21.736], [-5.618, -3.192, 21.732], [-3.81, -6.119, 22.022], [-1.842, -2.186, 22.061], [-9.046, -3.5, 22.031], [-7.082, 0.432, 22.048], [-6.425, -4.81, 22.035], [-4.46, -0.878, 22.055], [-5.775, -6.774, 22.706], [-3.809, -2.843, 22.702], [-11.015, -4.16, 22.697], [-9.05, -0.221, 22.707], [-8.388, -5.465, 22.694], [-6.424, -1.537, 22.716], [-1.198, -0.882, 23.394], [-3.151, -4.802, 23.382], [-6.428, 1.736, 23.388], [-8.382, -2.185, 23.39], [-3.808, 0.427, 23.397], [-5.764, -3.493, 23.399], [-3.955, -6.419, 23.678], [-2.011, -2.505, 23.726], [-9.19, -3.814, 23.688], [-7.25, 0.127, 23.711], [-6.582, -5.1, 23.699], [-4.605, -1.195, 23.721], [-2.322, 0.135, 24.4], [-4.276, -3.795, 24.404], [-7.577, 2.74, 24.379], [-9.516, -1.18, 24.388], [-4.942, 1.436, 24.393], [-6.894, -2.482, 24.413]]}}], "notes_on_the_results": {"notes": ["the search could add or remove atoms at the chemical potentials given, as if from a reservoir, and the interface energy includes what that gained; had the two crystals been their only source, with pure elements left over or the alloy's proportions shifted, the same cells would give 2.16 J/m², or less if those elements reacted in turn", "along (001) this ordered alloy is a stack of pure planes, and the search tried only three of each face's four endings, so which parent compound's layer meets the contact, and a surplus of up to a plane, may come from that limit or from only a slight preference"]}, "run_times": ["structure search with the learned potential PET-MAD, 6 runs (180 to 305 atoms): 1,136 to 3,508 s each on 16 vCPUs (AMD EPYC).", "r²SCAN relaxation in our DFT code, 2 runs (276 to 280 atoms): 896 to 1,539 s each on 16 vCPUs (Intel Xeon).", "r²SCAN single point in our DFT code (276 atoms): 1,651 s on 60 vCPUs (Intel Xeon).", "r²SCAN single point in our DFT code (280 atoms): 303 s on 60 vCPUs (AMD EPYC)."]}